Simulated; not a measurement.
{"formula": "ScHfPtZn", "space_group": "F-43m", "property": "optical response and colour of a metal", "method": {"name": "r²SCAN", "program": "dft", "known_error": "In our tests on 21 metals, its reflectance near 633 nm missed the measured one by 4 percentage points in the median, but by 19 to 28 in copper, TiN and AuAl₂, and in an earlier test by 38 in VN."}, "notes": ["The spectrum is that of independent particles, without local fields or spin–orbit coupling. The free electrons' damping isn't calculated, but taken as 0.1 eV. The transitions between bands are smeared by 0.1 eV, and their lifetimes, which would smooth peaks and dips, are left out.", "A reflectance is a flat surface's at normal incidence, and the colour is that of its mirror reflection in daylight. They and ε are means over polarisations. The film is free-standing and has that mean ε, and the sunlight is AM1.5G. The sphere is far smaller than the wavelength, and a value for a range is a mean over photon energy. The dip is the lowest clear local minimum from 390 to 750 nm, and its place is only rough.", "The lowest plasmon is taken as the first energy at which ε₁ rises through zero with an ε₂ under 2, or under 5 if that zero is sharp. The strongest peak of energy loss can lie far higher. Over 8 eV ε₁ often grazes zero, so the plasmon can be many eV wide, and another zero could have counted. Its energy hasn't been tested against measurement."], "structure": {"cell": {"a": 6.607}, "sites": [["Sc", "4a", 0, 0, 0], ["Hf", "4b", 0.5, 0.5, 0.5], ["Pt", "4c", 0.25, 0.25, 0.25], ["Zn", "4d", 0.75, 0.75, 0.75]], "relaxed_in": "r²SCAN", "starting_structure": "a calculated one from the Alexandria database"}, "values": {"unscreened_plasma_energy_of_free_electrons_eV": 4.68, "lowest_plasmon_eV": 14.02, "interband_onset_eV": null, "reflectance_percent": {"450 nm": 34, "550 nm": 32, "633 nm": 47, "650 nm": 50}, "permittivity_at_633_nm": {"ε1": -2.6, "ε2": 9.0}, "dip_in_reflectance": {"wavelength_nm": 520, "reflectance_percent": 28}, "interband_ε2": {"0.5 eV": 40, "0.75 eV": 42, "1 eV": 34, "1.25 eV": 22, "1.5 eV": 14, "2 eV": 8.4, "3 eV": 10, "5 eV": 12}, "plasmonic_quality_−ε1/ε2_at_633_nm": 0.28, "colour_CIELAB": {"L*": 66, "a*": 15, "b*": 2, "C*": 15}, "sunlight_absorbed_by_an_opaque_piece_percent": 46, "daylight_through_a_10_nm_film_percent": 51, "absorption_of_a_small_sphere_in_water_um2_per_um3": {"400 to 700 nm": 20, "700 to 1350 nm": 7.4}, "mean_interband_ε2_from_800_to_2500_nm": 31}, "ground_state": {"method": "r²SCAN", "program": "dft", "energy_above_hull_meV_per_atom": 102, "magnetic_order": "none"}, "notes_on_the_results": {"notes": ["The mean ε₁ first rises through zero at 2.18 eV, but with an ε₂ of 7.0 that is too damped to count as a plasmon. The lowest zero that is sharp, or has little loss, is the plasmon at 14.02 eV.", "Up to 8 eV, the mean ε₂ of the transitions between bands has local peaks of 54 at 0.6 eV, 11 at 3.2 eV and 14 at 4.6 eV. It is already over 1 at 0.3 eV, the lowest energy that is looked at, so no onset is given. A clear window, in which it stays under 1 just above the plasmon, is looked for only where the plasmon lies under 5 eV.", "Between 0.5 and 5 eV, a small sphere of it in water absorbs with its most prominent peak at 2.15 eV, where its cross-section for each volume is 27 μm² per μm³ and ε is −0.43 + 7.2i. By 5 eV that cross-section has risen further, to 41. The sphere's plasmon needs ε₁ near −3.5 and a small ε₂."]}, "run_times": {"this_property": ["r²SCAN single point with independent-particle optics (4 atoms, 9×9×9 k-mesh, 72 bands, k·p interpolation between the k-points): 27 s on 4 vCPUs (Intel Xeon)."]}}